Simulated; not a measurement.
{"formula": "C5H7Cl2N5", "space_group": "Pnma", "property": "refractive index and optical absorption", "method": {"name": "r²SCAN+rVV10 by independent particles, moved to HSE06's gap, without excitons, local fields, phonons or spin–orbit coupling", "program": "dft", "known_error": "In our tests on three crystals of molecules or rare-gas atoms the refractive index was 6 to 9% too high, partly because their relaxed cells are denser than the measured ones."}, "notes": ["Local fields, which are strong in a molecule or a molecular ion, would lower the index most along its bonds, and can halve the birefringence.", "The onsets rest on HSE06's gap, which is too narrow in such crystals, and leave out excitons, which lower a real edge and so take back much of that error, or reverse it. In our two tests, that gap lay 0.3 and 0.4 eV above the measured edge of absorption.", "The remaining notes are on the crystal's structure and ground state.", "In a crystal of molecules, the gap in r²SCAN+rVV10 was typically 35 to 45% narrower than by G₀W₀ in our tests."], "structure": {"cell": {"a": 13.359, "b": 6.347, "c": 9.4}, "sites": [["C", "4c", 0.0777, 0.25, 0.2159], ["C", "4c", 0.0808, 0.25, 0.451], ["C", "4c", 0.1281, 0.25, 0.6752], ["C", "4c", 0.1842, 0.25, 0.4568], ["C", "4c", 0.2385, 0.25, 0.3287], ["H", "4c", 0.0414, 0.25, 0.1126], ["H", "4c", 0.1254, 0.25, 0.7898], ["H", "4c", 0.2146, 0.25, 0.112], ["H", "4c", 0.2847, 0.25, 0.6349], ["H", "4c", 0.3719, 0.25, 0.2203], ["H", "4c", 0.3786, 0.25, 0.408], ["H", "4c", 0.4748, 0.25, 0.8772], ["N", "4c", 0.0245, 0.25, 0.3328], ["N", "4c", 0.0481, 0.25, 0.5893], ["N", "4c", 0.1788, 0.25, 0.2116], ["N", "4c", 0.2111, 0.25, 0.5975], ["N", "4c", 0.3363, 0.25, 0.3163], ["Cl", "4c", 0.3031, 0.25, 0.942], ["Cl", "4c", 0.4398, 0.25, 0.6109]], "relaxed_in": "r²SCAN+rVV10", "starting_structure": "a measured one from the Crystallography Open Database"}, "values": {"refractive_index_at_long_wavelengths": 1.81, "electronic_permittivity": 3.27, "refractive_index_at_589_nm": 1.86, "refractive_index_at_589_nm_by_polarisation": {"along a": 2.0, "along b": 1.58, "along c": 1.97}, "birefringence_at_long_wavelengths": 0.367, "birefringence_at_589_nm": 0.41, "abbe_number": 21, "onset_of_direct_absorption_at_1_per_μm_eV": 3.82, "onset_above_band_gap_eV": 0.02, "onset_of_direct_absorption_at_10_per_μm_eV": 4.08, "direct_absorption_at_589_nm_per_μm": 0, "efficiency_of_an_ideal_solar_cell_0.5_μm_thick_by_direct_absorption_percent": 0.2}, "ground_state": {"method": "r²SCAN+rVV10", "program": "dft", "energy_above_hull_meV_per_atom": 125, "magnetic_order": "none"}, "notes_on_the_results": {"notes": ["Every transition is moved up by 0.80 eV, which makes the least direct gap 3.81 eV, as in HSE06. That is also its band gap.", "The transition across r²SCAN+rVV10's least direct gap, at Γ, is weak: its Kane energy 2|p|²/m is 0.51 eV, as a mean over polarisations (0.00 along a, 0.00 along b and 1.5 along c). The first transition at that point whose mean Kane energy is 1 eV or more lies 1.19 eV higher.", "Some polarisation reaches 1 per μm at 3.81 eV, and at 4.33 eV all of them do, a spread of 0.52 eV. By axis, it is first reached at 3.88 eV along a, 4.33 eV along b and 3.81 eV along c.", "Up to 11 eV, the mean ε₂, smoothed by 0.1 eV, has 7 peaks, of which the lowest in energy and the most prominent are 2.8 at 5.2 eV, 3.6 at 6.6 eV, 3.2 at 8.6 eV and 3.2 at 10.6 eV."]}, "run_times": {"this_property": ["HSE06 single point with band energies (76 atoms, 8 k-points, bands at 4 k-points): 34 s on 32 vCPUs (Intel Xeon).", "r²SCAN+rVV10 single point with independent-particle optics (76 atoms, 45 k-points, 321 bands, k·p interpolation between the k-points): 63 s on 16 vCPUs (Intel Xeon).", "r²SCAN+rVV10 single point with independent-particle optics (76 atoms, 45 k-points, 1 k-point for the optics, 108 empty bands): 75 s on 16 vCPUs (Intel Xeon).", "Together these used 55 vCPU-minutes."]}}